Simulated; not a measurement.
{"formula": "NdPtSn", "space_group": "Pnma", "property": "plasma frequency and Fermi velocity", "method": {"name": "r²SCAN", "program": "Our DFT code and BoltzTraP2 26.3.1", "known_error": "In our tests on 28 metals, its plasma frequencies missed the measured ones by 13% in the median and were mostly too high, most of all in the magnets Fe and FeSn, at 1.7 and 2.6 times the measured."}, "notes": ["BoltzTraP2 interpolated the bands from 882 irreducible k-points. The sums over the Fermi surface are at 300 K, without spin–orbit coupling. The plasma frequency is Drude's, unscreened. All electrons are taken to have one mean free path λ, which isn't calculated. Correlations that make electrons heavier are left out.", "The remaining notes are on the crystal's structure and ground state.", "Nd is calculated as trivalent, with its 4f electrons held in the core, so their moment and levels are left out. Its PAW file is pslibrary's, regenerated with an added f projector that was set by agreement with VASP.", "The ground state's values with spin–orbit coupling are our DFT code's without it, plus the changes that VASP finds in r²SCAN, since our DFT code can't add it with our PAW files that hold 4f electrons in the core."], "structure": {"cell": {"a": 7.465, "b": 4.626, "c": 8.06}, "sites": [["Nd", "4c", 0.0128, 0.25, 0.1956], ["Pt", "4c", 0.291, 0.25, 0.9095], ["Sn", "4c", 0.1767, 0.25, 0.5843]], "relaxed_in": "r²SCAN", "starting_structure": "a calculated one from the Materials Project"}, "values": {"plasma_frequency_eV": 3.35, "rms_fermi_velocity_1e5_m_per_s": 4.37, "resistivity_times_mean_free_path_1e-16_ohm_m2": 20.6, "lowest_plasma_frequency_eV": 2.65, "highest_plasma_frequency_eV": 4.34, "resistivity_times_mean_free_path_along_best_axis_1e-16_ohm_m2": 11.9, "resistivity_times_mean_free_path_along_worst_axis_1e-16_ohm_m2": 33.2}, "ground_state": {"method": "r²SCAN", "program": "our DFT code", "energy_above_hull_meV_per_atom": 0, "magnetic_order_without_4f_moments": "none"}, "notes_on_the_results": {"notes": ["The plasma frequency is 4.34 eV along b, 2.78 along c and 2.65 along a, with a root mean square of 3.35. On their own k-mesh, these sums have 0.52 states per eV and atom at the Fermi level.", "The resistivity times λ is 11.9 × 10⁻¹⁶ Ω m² along b, 31.7 along c and 33.2 along a, with a harmonic mean of 20.6."]}, "run_times": {"this_property": ["Our DFT code, r²SCAN single point with band energies, 7 runs (12 atoms, 168 k-points): from 11 s (bands at 60 k-points) to 41 s (bands at 882 k-points) on 16 vCPUs (AMD EPYC), summing to 2.6 min.", "BoltzTraP2, band interpolation and Boltzmann transport, 4 runs (12 atoms, 6 bands): from 4 s (60 irreducible k-points) to 6 s (882 irreducible k-points) on 4 vCPUs (AMD EPYC), summing to 19 s.", "Together these used 44 vCPU-minutes."]}}